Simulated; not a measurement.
{"formula": "Rb2PrCl5", "space_group": "Pnma", "property": "refractive index and optical absorption", "method": {"name": "r²SCAN+rVV10 by independent particles, moved to HSE06's gap, without excitons, local fields, phonons or spin–orbit coupling", "program": "our DFT code"}, "notes": ["The 4f electrons of Pr are held in the core, so every transition from or to them is missing, and the real crystal can absorb light below these onsets.", "The onsets rest on HSE06's gap, which is too narrow in such halides, and leave out excitons, which lower a real edge and so take back part of that error. In our tests on five, that gap lay from 1.5 eV under the measured edge of absorption to 0.3 above it.", "The remaining notes are on the crystal's structure and ground state.", "Pr is calculated as trivalent, with its 4f electrons held in the core, so their moment and levels are left out. Its PAW file is pslibrary's, regenerated with an added f projector that was set by agreement with VASP.", "The gap in r²SCAN+rVV10 is usually too narrow, but the 4f levels that are left out, above all Pr's and Tb's, can really lie inside a wide gap, and make the real one narrower still."], "structure": {"cell": {"a": 12.927, "b": 8.947, "c": 8.111}, "sites": [["Rb", "8d", 0.1705, 0.0076, 0.0613], ["Pr", "4c", 0.0065, 0.25, 0.5749], ["Cl", "4c", 0.0081, 0.25, 0.9198], ["Cl", "4c", 0.183, 0.25, 0.3796], ["Cl", "4c", 0.2962, 0.25, 0.8438], ["Cl", "8d", 0.0723, 0.5438, 0.6686]], "relaxed_in": "r²SCAN+rVV10", "starting_structure": "a calculated one from the Materials Project"}, "values": {"refractive_index_at_long_wavelengths": 1.72, "electronic_permittivity": 2.94, "refractive_index_at_589_nm": 1.74, "refractive_index_at_589_nm_by_polarisation": {"along a": 1.73, "along b": 1.74, "along c": 1.74}, "birefringence_at_long_wavelengths": 0.01, "birefringence_at_589_nm": 0.011, "abbe_number": 43, "onset_of_direct_absorption_at_1_per_μm_eV": 6.25, "onset_above_band_gap_eV": 0.09, "onset_of_direct_absorption_at_10_per_μm_eV": 6.35, "direct_absorption_at_589_nm_per_μm": 0, "efficiency_of_an_ideal_solar_cell_0.5_μm_thick_by_direct_absorption_percent": 0.0}, "ground_state": {"method": "r²SCAN+rVV10", "program": "our DFT code", "energy_above_hull_meV_per_atom": 0, "magnetic_order_without_4f_moments": "none"}, "notes_on_the_results": {"notes": ["Every transition is moved up by 0.91 eV, which makes the least direct gap 6.17 eV, as in HSE06. That is also its band gap.", "The transition across r²SCAN+rVV10's least direct gap, at Γ, is forbidden or nearly so: its Kane energy 2|p|²/m is under 0.01 eV. The first transition at that point whose mean Kane energy is 1 eV or more lies 0.26 eV higher.", "The polarisations' onsets lie close together: their spread, from where one reaches 1 per μm to where all do, is 0.03 eV.", "Up to 13 eV, the mean ε₂, smoothed, has peaks of 2.6 at 7.0 eV and 4.0 at 8.6 eV."], "on_the_method": {"known_error": "We have no test with 4f electrons held in the core, and in our tests on 54 other crystals with direct gaps over 1.2 eV, it missed the refractive index measured below the gap by 3% on average."}}, "run_times": {"this_property": ["Our DFT code, HSE06 single point with band energies (32 atoms, 8 k-points, bands at 5 k-points): 3.8 min on 32 vCPUs (AMD EPYC).", "Our DFT code, r²SCAN+rVV10 single point with independent-particle optics, 2 runs (32 atoms, 24 k-points): 39 s (1 k-point for the optics, 110 empty bands) and 13 min (184 empty bands) on 16 vCPUs (AMD EPYC).", "Together these used 5.7 vCPU-hours."]}}